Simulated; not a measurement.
{"formula": "ZnGeO3", "space_group": "R3c", "property": "infrared spectrum", "method": {"name": "r²SCAN, from the harmonic vibrations at Γ and the Born charges", "program": "dft", "known_error": "In our tests of r²SCAN on 200 measured infrared and Raman lines of 41 crystals, half of the frequencies were within 1.6% and nine in ten within 7%, soft ones worst, but no intensity was compared with a measurement."}, "notes": ["By symmetry, the optical modes are 4A1 + 9E, seen in both Raman and infrared spectra; and 5A2, seen in neither.", "The lines are at their harmonic, transverse frequencies. Stability away from Γ wasn't calculated. Only some are described one by one, mostly the strongest. Intensities are areas, averaged over directions and for a mole of the formula as it's written. A relative one has the largest as 100, and is null where symmetry forbids the line. Brackets give the direction of the field that is absorbed. Only the main shares of the kinetic energy are given. A line with no motion named may still stretch bonds.", "The remaining notes are on the crystal's structure and ground state.", "The gap of an oxide of Zn, Cd, In or tetravalent Sn in r²SCAN is often half the real one."], "values": {"infrared_active_lines": 13, "strongest_line_cm-1": 421, "its_intensity_km_per_mol": 1308, "total_intensity_km_per_mol": 3809, "highest_polar_longitudinal_frequency_cm-1": 745, "lines": [{"frequency_cm-1": 126, "symmetry": "A2", "relative_intensity": null, "raman_active": false, "kinetic_energy": "Zn 91%"}, {"frequency_cm-1": 146, "symmetry": "A1 (∥ c)", "relative_intensity": 15, "raman_active": true, "kinetic_energy": "Zn 63%, O 23%", "motion": "stretches Zn–O"}, {"frequency_cm-1": 266, "symmetry": "E (⊥ c)", "relative_intensity": 30, "raman_active": true, "kinetic_energy": "O 58%, Ge 41%"}, {"frequency_cm-1": 269, "symmetry": "A1 (∥ c)", "relative_intensity": 56, "raman_active": true, "kinetic_energy": "O 54%, Ge 44%"}, {"frequency_cm-1": 333, "symmetry": "E (⊥ c)", "relative_intensity": 4, "raman_active": true, "kinetic_energy": "Ge 66%, O 22%"}, {"frequency_cm-1": 421, "symmetry": "E (⊥ c)", "relative_intensity": 100, "raman_active": true, "kinetic_energy": "O 86%", "motion": "stretches Ge–O and Zn–O"}, {"frequency_cm-1": 494, "symmetry": "E (⊥ c)", "relative_intensity": 44, "raman_active": true, "kinetic_energy": "O 88%", "motion": "stretches Ge–O"}, {"frequency_cm-1": 605, "symmetry": "A1 (∥ c)", "relative_intensity": 23, "raman_active": true, "kinetic_energy": "O 97%", "motion": "stretches Ge–O"}, {"frequency_cm-1": 693, "symmetry": "E (⊥ c)", "relative_intensity": 10, "raman_active": true, "kinetic_energy": "O 98%", "motion": "stretches Ge–O"}, {"frequency_cm-1": 751, "symmetry": "A2", "relative_intensity": null, "raman_active": false, "kinetic_energy": "O 100%", "motion": "stretches Ge–O"}], "all_absorbing_lines_cm-1": [146, 189, 221, 266, 269, 290, 333, 421, 483, 494, 574, 605, 693], "their_relative_intensities": [15, 2, 3, 30, 56, 2, 4, 100, 2, 44, 0, 23, 10]}, "structure": {"cell": {"a": 5.016, "c": 13.052}, "sites": [["Zn", "6a", 0, 0, 0], ["Ge", "6a", 0, 0, 0.2238], ["O", "18b", 0.0542, 0.345, 0.2967]], "relaxed_in": "r²SCAN", "starting_structure": "a calculated one from the Open Quantum Materials Database"}, "ground_state": {"method": "r²SCAN", "program": "dft", "energy_above_hull_meV_per_atom": 81, "magnetic_order": "none"}, "notes_on_the_results": {"notes": ["The Born charges, as means over directions and each element's atoms, are 2.30 for Zn, 4.31 for Ge and −2.20 for O.", "The remaining notes are on the crystal's structure and ground state.", "Another structure of this formula, one from the Materials Project in space group R-3, lies 65 meV per atom below the crystal."]}, "run_times": {"this_property": ["r²SCAN DFPT Γ-point phonons, permittivity and Born charges with their ground state (10 atoms, 162 k-points, 648-point k-mesh for the field's response in a reduced basis): 3.2 min on 16 vCPUs (Intel Xeon)."]}}